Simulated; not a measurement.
{"step": "MoOF* → MoF* + O*", "face": "Mo(110)", "about": "Part of a network of reactions for the thermal atomic layer deposition of Mo on itself. The slab was cut from the crystal at rev-vdW-DF2's lattice (a = 3.149 Å), and is 6.7 Å thick, with its lowest 50% of atoms held. In rev-vdW-DF2's tests of this slab with Cl, CO and an adatom, a finer k-mesh than the energies' moved an energy of adsorption by up to 0.03 eV (1.5%), a wider cell (where the site was the same) by 0.02 eV (0.8%), and more held layers by 0.02 eV (0.9%), where the percentages are of those energies' mean size. ", "method": "Plane-wave PAW DFT in our DFT code. rev-vdW-DF2 made the structures and vibrations, from starts that learned potentials proposed, and r²SCAN+rVV10, optB88-vdW and RPBE are single points on those structures. optB88-vdW is close kin to rev-vdW-DF2, so their agreement shows little, and RPBE has no dispersion, so it binds large fragments too weakly. A star marks what is adsorbed. Each fragment is alone in its cell on a clean face, where a film that grows is crowded and rough. Energies are electronic, with no zero-point energy unless they say so. The slab is Mo64, with its lowest 32 atoms held, in a cell of 1.12 nm² by 22.5 Å, with a dipole correction. Its k-mesh is 2×2 shifted for structures and 3×3 for energies, which are extrapolated from a Gaussian smearing of 0.2 eV. Each energy had a search for lower electronic states. rev-vdW-DF2's also tested for a magnet, and the other methods have spin only where it found one. Wavenumbers are with the slab held still, so by the reduced mass the stretch of a bond to one of its atoms is too low, by up to about half where that atom is much the lighter. Reactants and products are each at their lowest found, and apart, from runs that aren't among those timed here. Atoms count as bonded within 1.22 times the sum of their covalent radii plus 0.1 Å, and hollows of different stacking aren't told apart.", "search": "The learned potential PET-MAD began 18 scans and 40 guesses with the bonds half made, and refined the lowest, which it also tried at 24 other places. Another learned potential climbed from 32 copies of the lowest tops. DFT tried 3 of the lowest paths, and a lower one may exist. Moves between sites and conformers are taken to be faster than the step. One calculator jumped between all these structures, which is the likely cause of any warning on its trajectory's energy.", "known_errors": ["Against 15 barriers of small molecules on Ru, Rh, Ir and NiAl, derived from measurements (three are those of functionals that match molecular beams, one of them RPBE), the mean absolute error was 0.41 eV (46% of the mean size) in rev-vdW-DF2, 0.50 (55%) in r²SCAN+rVV10, 0.35 (39%) in optB88-vdW and 0.16 (18%) in RPBE. On average rev-vdW-DF2 put the 7 from the gas 0.56 eV (77%) too low, the 5 splittings on the surface 0.29 eV (31%) too low and the 3 recombinations 0.28 eV (22%) too high. In rev-vdW-DF2, 29 differences between them of over 0.2 eV (0.87 on average) were 58% off, and 86% had the right sign. So rev-vdW-DF2 missed our pass mark (0.2 eV and 25%, with differences under 50% off and 85% right in sign). RPBE met it. Trends between faces are barely tested. No measured case had a halogen, a precursor or a large ligand, or was on Mo or a silicide.", "In all 26 whole reactions that were checked against tabulated enthalpies (of metal halides, carbonyls and RuO₄), all four methods put the way from the gaseous precursor to the film too far uphill, by a mean 1.6 to 1.9 eV a molecule (47% to 57% of the mean size). Their spread doesn't show this error, and how it's shared among the steps is unknown.", "A random 162 steps were searched again on PET-MAD alone, about three times as hard and from another seed. In rev-vdW-DF2 its top was over 0.1 eV lower (about 14% of a typical barrier) in 24, and that much higher in 11. Only 10 of the lower ones were converged saddles that lead to the products, and those were at most 0.5 eV lower.", "As a test of the program alone, VASP made r²SCAN+rVV10 single points on the same structures for 1099 steps of smaller fragments without spin. Its barriers differed from our DFT code's by a mean 0.004 eV (0.6% of their mean size), and by at most 0.03."], "outcome": "The top is a saddle that was converged on DFT's forces, with a negative curvature along its mode. DFT relaxations from its two sides gave the structures before and after it. Those could stop at 0.05 eV/Å, so either may be a shelf and no true minimum.", "top_above_the_reactants_eV": {"rev-vdW-DF2": 0.67, "r²SCAN+rVV10": 0.67, "optB88-vdW": 0.65, "RPBE": 0.56, "range": "0.11 eV, 17% of their mean size (0.02 eV without RPBE)"}, "reaction_energy_eV": {"rev-vdW-DF2": -0.1, "r²SCAN+rVV10": -0.15, "optB88-vdW": -0.11, "RPBE": -0.21, "range": "0.11 eV, 77% of their mean size (0.05 eV without RPBE)", "signs": "agree"}, "rates": {"about": "By transition-state theory, at kT/h over the highest in free energy of the top and the two sides, with no tunnelling, diffusion or count of equivalent paths. Where two fragments meet, a constant is per site, and is to be multiplied by both coverages. The adsorbate's atoms vibrate harmonically on a rigid slab, with imaginary modes and those under 50 cm⁻¹ raised to that, which understates the entropy of what is loosely bound.", "°C": [200, 300, 400], "forward": {"rev-vdW-DF2_zero_point_change_to_the_top_eV": -0.01, "rev-vdW-DF2_prefactor_over_the_top_at_300_°C_per_s": "3.9e+12", "log10_rate_constant_per_s": {"rev-vdW-DF2": [5.5, 6.8, 7.6], "r²SCAN+rVV10": [5.6, 6.8, 7.7], "optB88-vdW": [5.8, 7.0, 7.9], "RPBE": [6.7, 7.7, 8.5], "range": [1.2, 0.9, 0.9], "range_without_RPBE": [0.3, 0.2, 0.3]}}, "backward": {"rev-vdW-DF2_zero_point_change_to_the_top_eV": -0.01, "rev-vdW-DF2_prefactor_over_the_top_at_300_°C_per_s": "2.3e+12", "log10_rate_constant_per_s": {"rev-vdW-DF2": [4.2, 5.6, 6.6], "r²SCAN+rVV10": [3.7, 5.3, 6.3], "optB88-vdW": [4.4, 5.8, 6.8], "RPBE": [4.2, 5.6, 6.6], "range": [0.7, 0.5, 0.5], "range_without_RPBE": [0.7, 0.5, 0.5]}}}, "in_rev-vdW-DF2": {"apart": {"MoOF*": "Mo to 4 Mo; O to 3 Mo", "MoF*": "Mo to 4 Mo", "O*": "O to 3 Mo"}, "along_the_path": {"before": {"eV_against_the_top_on_the_structures_mesh": -0.68, "parting_Mo1–O3_Å": 2.07, "bonded": "Mo to 4 Mo; O to 3 Mo"}, "top": {"eV_against_the_top_on_the_structures_mesh": 0.0, "parting_Mo1–O3_Å": 3.62, "bonded": "Mo to 4 Mo; O to 3 Mo"}, "after": {"eV_against_the_top_on_the_structures_mesh": -0.73, "parting_Mo1–O3_Å": 4.97, "bonded": "Mo to 4 Mo; O to 3 Mo"}}, "at_the_top": {"bonds_to_the_slab_Å": {"Mo1–Mo(s)": [2.4, 2.4, 3.0, 3.17], "O3–Mo(s)": [2.0, 2.04, 2.11]}, "own_bonds_Å": {"Mo1–F2": 1.9}, "bader_charge_e": -1.16, "bader_charges_e": {"Mo1": 0.57, "F2": -0.65, "O3": -1.08}, "work_function_eV": {"clean": 4.84, "with_it": 5.32}, "d_band_centre_of_the_bonded_atoms_when_clean_eV": -0.21, "largest_move_of_a_slab_atom_Å": 0.17, "wavenumbers_cm-1": "28i 63 68 165 201 286 393 480 598", "structure_Å": "Mo1 0.00 0.00 1.88; F2 -0.81 -0.17 3.59; O3 3.54 0.33 1.25; Mo(s) -2.31 -1.24 0.10; Mo(s) 0.37 -1.41 -0.03; Mo(s) -0.59 1.40 0.03; Mo(s) 2.05 1.29 0.12; Mo(s) 3.07 -1.31 0.13; Mo(s) 4.89 1.27 0.10"}}, "run_times": ["a search for a fragment's poses with the learned potential PET-MAD (67 atoms): 117 s on 16 vCPUs (AMD EPYC).", "a search for a step's saddles with the learned potential PET-MAD (67 atoms): 489 s on 16 vCPUs (AMD EPYC).", "rev-vdW-DF2 search for a saddle and its ends in our DFT code, with the learned potential PET-MAD choosing the steps, 2 runs (67 atoms): 492 to 578 s each on 16 vCPUs (AMD EPYC).", "rev-vdW-DF2 relaxation of a slab in our DFT code (64 atoms): 29 s on 16 vCPUs (AMD EPYC).", "rev-vdW-DF2 single point on a slab in our DFT code, with a search for lower electronic states, 3 runs (64 to 67 atoms): 19 to 242 s each on 16 vCPUs (AMD EPYC).", "r²SCAN+rVV10 single point on a slab in our DFT code, with a search for lower electronic states, 2 runs (64 to 67 atoms): 89 to 123 s each on 16 vCPUs (AMD EPYC).", "optB88-vdW single point on a slab in our DFT code, with a search for lower electronic states, 2 runs (64 to 67 atoms): 37 to 40 s each on 16 vCPUs (AMD EPYC).", "RPBE single point on a slab in our DFT code, with a search for lower electronic states, 2 runs (64 to 67 atoms): 32 to 42 s each on 16 vCPUs (AMD EPYC).", "searches for saddles and their ends with a learned potential, and not DFT (67 atoms): 20 s on one shared H100.", "rev-vdW-DF2 force constants of an adsorbate by finite differences in our DFT code (67 atoms): 186 s on 16 vCPUs (AMD EPYC)."]}